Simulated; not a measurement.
{"material": "amorphous SiO₂/largely crystalline HfO₂ with an oxide layer of 75% Sn and 25% Sc", "family": "dipole layers between amorphous silica and largely crystalline hafnia", "design": {"dopant": "Sc", "codopant": "Sn", "share": 75}, "added_cations_1e14_per_cm2": {"Sc": 1.81, "Sn": 5.44}, "method": "Learned potentials made this structure. NEP89 quenched the two films, and PET-MAD relaxed them, and then, with every mass set to 25 u, melted the middle of the stack at 5000 K, held it at 3200 K for 4.5 ps, cooled it to 1400 K in 9 ps and then to 100 K, and relaxed it. r²SCAN at 500 eV (PAW, Γ point, dipole correction) then relaxed it for up to 12 steps, towards 0.12 eV/Å. Atoms tagged 0 stayed where the potentials put them, and those tagged 2 moved as one body. The undoped stacks' and crystalline oxides' values were calculated beforehand in the DFT code, with the same PAW files. A threshold shift is the vacuum step of a blank, which is the same stack with a layer of HfO₂, less this stack's.", "check_against_measurements": "This method missed its check: for six elements, differences between mean shifts were 0.32 V off, where 0.25 was allowed and predicting no change gives 0.44. That supports a large change's direction, and not its size. The other quantities are unchecked. Measured with Sc alone, in other stacks: −0.05 V for a whole film of its oxide, with fixed charge taken out (Adachi et al., ECS Transactions 11(4), 157, 2007). No measured shift was compared for Sn.", "limits": "There is no silicon channel, gate metal or fixed charge, and the layer was put at the interface by hand. The potentials have no explicit long-range electrostatics. PET-MAD's energies favour large dipoles more than r²SCAN's do, so it probably exaggerates differences between layers. The slab's free faces can set its gap. The melt's height is fixed by an assumed volume for each oxide, which the added thickness mostly repeats.", "note": "This is one small glass. Its step scatters from glass to glass by 0.6 to 1.2 V, depending on the layer, so only the mean of many is a prediction. A state's shares are as the DFT code divides it among the atoms, and another division would give other shares.", "zero_of_the_shifts": "The blank only adds HfO₂ to HfO₂, which should shift nothing, yet its vacuum step lies 0.26 ± 0.05 V from that of the stack with no layer, for an unknown cause. So the zero of these shifts is unsure by about that much, and those from the blank were mostly more negative than the measured ones. This layer's mean shift is negative from the blank and positive from the stack with no layer, so the calculation doesn't show which way it moves a threshold.", "threshold_shift_of_all_cells_V": {"mean": -0.063, "standard_error": 0.071, "cells": 120, "mean_from_the_stack_with_no_layer": 0.221}, "r2SCAN": {"vacuum_step_hafnia_less_silica_eV": -1.58, "slab_gap_eV": 3.118, "highest_filled_state_shares": {"O": 0.96, "Si": 0.0, "Hf": 0.02, "Sn": 0.01, "Sc": 0.01}, "lowest_empty_state_shares": {"O": 0.57, "Si": 0.01, "Hf": 0.09, "Sn": 0.32, "Sc": 0.02}, "threshold_shift_V": -0.06, "largest_force_left_eV_per_angstrom": 0.073, "dopants": {"Sc": {"effective_coordination_number": 5.15, "oxygen_bond_angstrom": 2.118, "share_of_its_oxygens_on_Si": 0.18, "share_of_its_oxygens_on_Hf": 0.91}, "Sn": {"effective_coordination_number": 4.96, "oxygen_bond_angstrom": 2.027, "share_of_its_oxygens_on_Si": 0.31, "share_of_its_oxygens_on_Hf": 0.77}}, "Si_O_Si_bridges": 42, "oxygens_on_one_Si": 12, "O_O_bonds": 0}, "HSE06_on_that_structure": {"vacuum_step_hafnia_less_silica_eV": -1.665, "slab_gap_eV": 4.218}, "structure_from_the_learned_potentials": {"cell_angstrom": [10.5, 10.5, 29.0], "elements": "O O Si O Si O Si O O O O Si O Si O O Si O O O O O O Si O O O O Si O O O Si Si Si O O Si O O Si O Si O O Si Si O O Si O Si Si O Si Si O O O O O O O O O O O Si O O Si Si O O Hf Hf O O O Hf Hf O O O O Hf Hf O Hf O Hf Hf O O O O O O O Hf Hf O O O O O O O O O Hf Hf O O O Hf Hf O O Hf O Hf O O O O Hf O Hf Hf O Hf Hf O O O O O Hf O Hf O O O O O Sn O O O O O Sn O O O Sc Sn O Sn Sn O Sc O Sn O O", "tags": "00001100111011010101000000110000100001011011001110101111010001100100101011122122111212212221211121221111211112211212122221222111222112221212122111111111111111111111111", "positions_angstrom": [[2.664, 7.051, 7.355], [5.564, 3.476, 7.826], [6.219, 0.589, 6.856], [2.446, 10.055, 8.766], [4.401, 4.441, 11.692], [7.384, 10.097, 10.141], [6.163, 3.412, 6.326], [1.375, 8.033, 5.322], [7.65, 6.472, 19.669], [6.826, 6.73, 9.935], [0.592, 10.021, 16.231], [8.824, 4.387, 7.144], [5.191, 5.872, 11.697], [5.766, 1.937, 12.951], [7.292, 1.156, 7.968], [0.879, 6.193, 11.32], [5.41, 6.345, 5.832], [4.142, 7.126, 9.685], [6.736, 7.254, 5.523], [9.808, 10.473, 9.197], [0.376, 8.959, 7.574], [8.032, 5.595, 7.824], [9.531, 3.603, 8.384], [0.558, 3.048, 8.406], [3.46, 4.846, 8.405], [6.916, 9.828, 6.122], [7.311, 2.031, 13.518], [9.176, 3.976, 11.684], [0.179, 8.973, 5.975], [4.008, 6.889, 5.138], [3.392, 2.081, 8.426], [5.607, 4.732, 5.508], [1.664, 5.756, 12.682], [7.649, 8.38, 6.314], [3.836, 6.4, 8.282], [9.908, 4.815, 6.003], [5.872, 1.86, 5.859], [0.409, 0.526, 14.937], [5.21, 6.528, 7.431], [0.812, 8.597, 10.201], [9.825, 2.655, 10.942], [7.77, 8.082, 7.924], [5.446, 7.113, 10.677], [9.462, 6.844, 9.598], [9.162, 8.438, 5.676], [3.307, 0.58, 7.804], [8.026, 6.812, 8.876], [9.554, 1.474, 15.015], [10.198, 1.785, 12.29], [0.934, 4.253, 5.898], [2.905, 4.798, 12.218], [4.21, 3.451, 8.69], [8.285, 0.645, 9.268], [7.806, 0.902, 17.178], [0.759, 9.644, 8.966], [6.51, 9.938, 11.498], [0.987, 2.714, 5.276], [4.478, 3.614, 10.291], [1.383, 4.032, 7.427], [1.86, 5.415, 5.264], [4.829, 0.07, 7.552], [0.698, 2.849, 10.011], [7.385, 9.773, 12.867], [2.594, 0.757, 6.349], [7.766, 3.491, 6.344], [5.684, 0.842, 11.734], [0.278, 0.039, 5.469], [2.464, 6.873, 5.735], [5.588, 8.592, 11.341], [0.528, 1.597, 7.658], [10.399, 7.379, 10.808], [1.073, 1.298, 6.128], [2.157, 8.654, 18.134], [7.704, 0.256, 19.794], [9.109, 5.184, 19.591], [2.544, 8.665, 23.441], [1.073, 8.668, 22.048], [4.797, 3.471, 20.327], [9.044, 8.676, 21.84], [2.546, 1.663, 23.44], [6.232, 10.404, 18.351], [0.368, 3.642, 16.533], [2.483, 6.905, 19.934], [1.398, 10.416, 23.862], [1.772, 1.348, 14.746], [2.545, 5.161, 23.438], [10.461, 3.414, 22.325], [5.056, 5.126, 18.172], [7.798, 5.167, 23.425], [3.843, 6.914, 23.811], [5.208, 6.916, 22.335], [3.787, 1.635, 19.807], [3.841, 10.414, 23.816], [2.185, 5.182, 18.148], [7.086, 6.64, 16.752], [0.746, 4.906, 13.746], [9.044, 1.666, 21.843], [4.936, 6.833, 20.17], [1.076, 5.164, 22.042], [5.205, 10.415, 22.338], [3.593, 5.101, 19.751], [6.891, 2.932, 16.034], [8.264, 3.426, 18.544], [2.494, 3.126, 19.414], [3.79, 8.669, 21.855], [5.148, 3.397, 12.691], [8.927, 4.149, 15.082], [9.746, 5.984, 17.57], [7.469, 8.72, 18.262], [6.32, 8.666, 22.042], [5.209, 3.414, 22.335], [1.1, 6.939, 18.389], [10.108, 3.46, 20.272], [6.322, 1.664, 22.048], [8.577, 1.963, 10.15], [10.463, 6.916, 22.324], [9.09, 1.732, 19.712], [9.095, 6.919, 23.793], [6.652, 10.413, 23.86], [7.797, 8.667, 23.427], [9.048, 5.167, 21.84], [3.568, 0.789, 15.608], [1.398, 3.416, 23.862], [9.093, 10.418, 23.803], [3.794, 1.662, 21.854], [10.266, 10.47, 20.113], [3.54, 8.686, 19.717], [4.951, 8.6, 18.262], [7.799, 1.664, 23.431], [10.46, 10.418, 22.328], [3.842, 3.411, 23.811], [8.621, 7.851, 16.759], [0.987, 10.353, 18.314], [6.322, 5.167, 22.041], [6.653, 3.419, 23.856], [1.4, 6.913, 23.856], [10.064, 8.612, 18.182], [9.092, 3.417, 23.796], [1.58, 8.339, 14.933], [3.794, 5.161, 21.855], [8.868, 2.647, 16.749], [1.076, 1.666, 22.046], [6.654, 6.917, 23.855], [2.46, 0.0, 19.82], [1.364, 6.819, 16.23], [0.231, 9.742, 13.854], [5.491, 3.411, 17.256], [2.498, 1.154, 17.483], [9.409, 7.843, 11.993], [2.052, 7.149, 13.45], [5.025, 1.256, 14.236], [10.343, 6.724, 20.094], [9.107, 3.013, 13.45], [10.264, 1.582, 18.052], [5.318, 1.827, 18.46], [3.742, 3.09, 16.332], [6.931, 0.643, 15.324], [8.927, 8.777, 13.612], [9.654, 7.293, 14.96], [2.031, 3.216, 17.467], [6.124, 6.937, 18.472], [5.002, 10.366, 20.144], [8.81, 8.943, 19.793], [3.145, 9.416, 15.184], [10.49, 5.42, 15.536], [5.382, 0.134, 16.469], [8.064, 9.296, 15.372]]}, "structure_after_r2SCAN": {"cell_angstrom": [10.5, 10.5, 29.0], "elements": "O O Si O Si O Si O O O O Si O Si O O Si O O O O O O Si O O O O Si O O O Si Si Si O O Si O O Si O Si O O Si Si O O Si O Si Si O Si Si O O O O O O O O O O O Si O O Si Si O O Hf Hf O O O Hf Hf O O O O Hf Hf O Hf O Hf Hf O O O O O O O Hf Hf O O O O O O O O O Hf Hf O O O Hf Hf O O Hf O Hf O O O O Hf O Hf Hf O Hf Hf O O O O O Hf O Hf O O O O O Sn O O O O O Sn O O O Sc Sn O Sn Sn O Sc O Sn O O", "tags": "00001100111011010101000000110000100001011011001110101111010001100100101011122122111212212221211121221111211112211212122221222111222112221212122111111111111111111111111", "positions_angstrom": [[2.664, 7.051, 7.355], [5.564, 3.476, 7.826], [6.219, 0.589, 6.856], [2.446, 10.055, 8.766], [4.493, 4.398, 11.67], [7.444, 10.041, 10.109], [6.163, 3.412, 6.326], [1.375, 8.033, 5.322], [7.895, 6.265, 19.565], [6.876, 6.723, 9.946], [0.784, 9.895, 16.123], [8.824, 4.387, 7.144], [5.243, 5.847, 11.691], [5.907, 1.908, 12.902], [7.292, 1.156, 7.968], [0.952, 6.111, 11.225], [5.41, 6.345, 5.832], [4.178, 7.117, 9.689], [6.736, 7.254, 5.523], [9.847, 10.471, 9.209], [0.376, 8.959, 7.574], [8.032, 5.595, 7.824], [9.531, 3.603, 8.384], [0.558, 3.048, 8.406], [3.46, 4.846, 8.405], [6.916, 9.828, 6.122], [7.453, 1.985, 13.453], [9.232, 3.935, 11.681], [0.179, 8.973, 5.975], [4.008, 6.889, 5.138], [3.392, 2.081, 8.426], [5.607, 4.732, 5.508], [1.74, 5.664, 12.583], [7.649, 8.38, 6.314], [3.836, 6.4, 8.282], [9.908, 4.815, 6.003], [5.872, 1.86, 5.859], [0.594, 0.414, 14.834], [5.21, 6.528, 7.431], [0.842, 8.565, 10.193], [9.861, 2.62, 10.913], [7.77, 8.082, 7.924], [5.489, 7.096, 10.677], [9.512, 6.816, 9.54], [9.162, 8.438, 5.676], [3.307, 0.58, 7.804], [8.053, 6.811, 8.865], [9.745, 1.368, 14.933], [10.275, 1.728, 12.231], [0.934, 4.253, 5.898], [2.981, 4.704, 12.159], [4.21, 3.451, 8.69], [8.312, 0.626, 9.25], [8.006, 0.746, 17.038], [0.777, 9.626, 8.967], [6.612, 9.891, 11.488], [0.987, 2.714, 5.276], [4.551, 3.587, 10.27], [1.383, 4.032, 7.427], [1.86, 5.415, 5.264], [4.829, 0.07, 7.552], [0.728, 2.843, 9.998], [7.533, 9.732, 12.84], [2.594, 0.757, 6.349], [7.766, 3.491, 6.344], [5.804, 0.806, 11.699], [0.278, 0.039, 5.469], [2.464, 6.873, 5.735], [5.659, 8.564, 11.367], [0.528, 1.597, 7.658], [10.461, 7.308, 10.753], [1.073, 1.298, 6.128], [2.404, 8.521, 18.045], [7.986, 0.143, 19.669], [9.386, 5.036, 19.513], [2.841, 8.52, 23.352], [1.37, 8.523, 21.958], [5.086, 3.33, 20.231], [9.341, 8.531, 21.751], [2.843, 1.518, 23.351], [6.492, 10.27, 18.227], [0.595, 3.507, 16.451], [2.767, 6.77, 19.832], [1.695, 10.271, 23.772], [1.96, 1.226, 14.648], [2.842, 5.016, 23.349], [10.758, 3.269, 22.236], [5.279, 4.995, 18.072], [8.095, 5.021, 23.336], [4.14, 6.769, 23.722], [5.505, 6.77, 22.246], [4.077, 1.494, 19.728], [4.139, 10.269, 23.727], [2.412, 5.029, 18.074], [7.33, 6.515, 16.671], [0.834, 4.801, 13.649], [9.342, 1.52, 21.754], [5.217, 6.689, 20.083], [1.374, 5.019, 21.953], [5.503, 10.27, 22.248], [3.851, 4.95, 19.665], [7.096, 2.807, 15.952], [8.531, 3.268, 18.49], [2.781, 2.981, 19.315], [4.087, 8.524, 21.766], [5.273, 3.366, 12.66], [9.113, 4.059, 15.073], [9.99, 5.859, 17.486], [7.715, 8.568, 18.219], [6.617, 8.521, 21.952], [5.506, 3.269, 22.246], [1.367, 6.806, 18.303], [10.42, 3.318, 20.18], [6.619, 1.518, 21.959], [8.596, 1.944, 10.134], [10.76, 6.77, 22.234], [9.376, 1.607, 19.638], [9.392, 6.773, 23.704], [6.949, 10.268, 23.77], [8.094, 8.522, 23.338], [9.345, 5.022, 21.751], [3.755, 0.637, 15.508], [1.695, 3.27, 23.772], [9.39, 10.273, 23.714], [4.091, 1.517, 21.765], [10.553, 10.337, 20.029], [3.809, 8.552, 19.619], [5.207, 8.452, 18.165], [8.097, 1.519, 23.342], [10.757, 10.273, 22.239], [4.139, 3.266, 23.722], [8.86, 7.725, 16.69], [1.236, 10.214, 18.218], [6.619, 5.021, 21.952], [6.95, 3.274, 23.767], [1.697, 6.768, 23.767], [10.308, 8.479, 18.098], [9.39, 3.272, 23.707], [1.738, 8.22, 14.85], [4.091, 5.016, 21.765], [9.073, 2.501, 16.677], [1.373, 1.521, 21.957], [6.951, 6.772, 23.765], [2.742, -0.127, 19.703], [1.606, 6.677, 16.143], [0.384, 9.648, 13.744], [5.691, 3.286, 17.151], [2.702, 1.025, 17.365], [9.459, 7.7, 11.957], [2.148, 7.045, 13.344], [5.183, 1.197, 14.175], [10.622, 6.576, 20.005], [9.24, 2.954, 13.425], [10.479, 1.419, 17.944], [5.554, 1.685, 18.338], [3.945, 2.974, 16.241], [7.098, 0.505, 15.196], [9.084, 8.687, 13.553], [9.904, 7.21, 14.896], [2.257, 3.075, 17.382], [6.376, 6.789, 18.386], [5.29, 10.229, 20.048], [9.076, 8.836, 19.716], [3.32, 9.284, 15.052], [10.699, 5.301, 15.482], [5.576, -0.021, 16.363], [8.238, 9.15, 15.31]]}, "run_times": ["melt and quench of 2 cells with the learned potential PET-MAD, 64 runs (167 atoms): 2,119 to 5,516 s each on 4 vCPUs (AMD EPYC, Intel Xeon).", "r²SCAN relaxation, 127 runs (167 atoms): 116 to 1,240 s each on 16 vCPUs (AMD EPYC, Intel Xeon).", "HSE06 single point, 4 runs (167 atoms): 439 to 842 s each on 16 vCPUs (AMD EPYC, Intel Xeon)."]}